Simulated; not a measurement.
{"material": "amorphous Si₅₃Zn₃₈B₉ oxide", "family": "silicate glasses and oxynitrides", "design": {"base": "Si", "second": "Zn", "second_percent": 38, "third": "B", "third_percent": 9, "fourth": null, "fourth_percent": 0, "nitrogen": 0}, "nominal_atomic_percent": {"B": 3.5, "O": 61.17, "Si": 20.58, "Zn": 14.76}, "method": "One cell of this glass, which learned potentials quenched from the melt and DFT then relaxed. One cell's values scatter about the glass's. Springs kept the hot anions from pairing. So fast a quench leaves more disorder than a real glass has, and the composition may really crystallise or unmix. VASP then calculated the cells in r²SCAN+rVV10 at one k-point, without spin. A learned potential proposes how the ions follow a strain or a field, and directions in which it slides are pinned. That can leave one cell's modulus a fifth too high. The moduli are Voigt's averages, an upper bound. Neighbours are counted within 1.32 times the cation's usual distance to its three nearest anions, and their means are over the cations. The mean bond length averages each kind of bond's median. The formation energy is from the elements' crystals and molecules, with no correction. The electrons' responses are plain r²SCAN's. The spectrum is of independent electrons on a finer mesh, with the empty bands raised by HSE06's shift. Tauc's line is fitted where α is 30,000 to 200,000 per cm, and no gap is given where it ends well below the cells' lowest transitions. The index is at 633 nm, from ε∞ in a finite field, with that spectrum's dispersion.", "check_against_measurements": {"summary": "Against measurements on dense films and bulk glasses of oxides and oxynitrides, this method's mean error, and its root-mean-square error in a change, were: density 1% low and 5% (45 cases); Young's modulus 18% low and 21% (29 cases); index 1% high and 3% (34 cases); dielectric constant κ 3% low and 37% (76 cases); Tauc gap 13% low and 23% (31 cases, and 1 with no value). Over amorphous materials of all sorts, they were 1% high and 2% for 50 bond lengths, and 1% high and 13% for 53 coordination numbers. No formation energy or thermal conductivity was compared.", "properties": {"density": {"bar": "met", "least_change_taken_as_resolved": "12%"}, "Young's modulus": {"bar": "missed, with an error in a change of 21% (23% among films), against a bar of 11% and 64% for predicting no change", "least_change_taken_as_resolved": "26%"}, "refractive index": {"bar": "missed, with an error in a change of 4.1% among films, against a bar of 3.5% and 19% for predicting no change", "least_change_taken_as_resolved": "7%"}, "dielectric constant κ": {"bar": "missed, with an error in a change of 37% (45% among films), against a bar of 15% and 90% for predicting no change", "least_change_taken_as_resolved": "57%"}, "Tauc gap": {"bar": "missed, with an error in a change of 23%, against a bar of 9% and 39% for predicting no change", "least_change_taken_as_resolved": "26%"}, "mean bond length": {"bar": "missed, with an error in a change of 2.7% among films, against a bar of 2% and 22% for predicting no change", "least_change_taken_as_resolved": "4%"}, "mean coordination number": {"bar": "missed, with an error in a change of 13% (15% among films), against a bar of 10% and 69% for predicting no change", "least_change_taken_as_resolved": "17%"}}}, "atoms_in_the_cell": {"B": 4, "O": 63, "Si": 21, "Zn": 15}, "density_g_per_cm3": 2.974, "youngs_modulus_gpa": 56.619, "mean_coordination": 3.85, "mean_bond_length_angstrom": 1.738, "formation_energy_ev_per_atom": -2.478, "static_dielectric_constant": 5.942, "refractive_index": 1.569, "bulk_modulus_gpa": 44.47, "shear_modulus_gpa": 21.983, "electronic_dielectric_constant": 2.425, "hse06_gap_between_levels_at_gamma_ev": 4.8, "failures": [], "structure_from_the_learned_potential": {"cubic_cell_side_angstrom": 11.366, "positions_angstrom": {"B": [[1.784, 10.724, 9.918], [0.34, 2.263, 3.157], [1.011, 9.327, 4.743], [9.821, 1.49, 11.34]], "O": [[2.555, 3.271, 9.694], [9.528, 1.846, 7.062], [1.428, 2.725, 2.712], [8.564, 8.735, 5.634], [3.11, 5.318, 0.646], [1.799, 10.223, 5.382], [0.483, 10.644, 10.295], [2.227, 7.386, 6.567], [3.011, 2.811, 5.169], [3.369, 1.869, 7.638], [10.738, 1.707, 3.732], [1.724, 5.724, 9.045], [5.117, 6.915, 8.17], [3.008, 8.055, 9.281], [5.109, 3.394, 9.028], [6.726, 7.039, 6.098], [11.296, 3.687, 9.013], [9.301, 4.78, 11.01], [4.807, 10.876, 6.552], [5.99, 1.637, 2.385], [1.488, 8.403, 3.848], [10.099, 4.454, 2.178], [6.861, 4.008, 3.195], [0.071, 6.229, 4.574], [9.875, 4.065, 5.026], [10.522, 2.59, 0.312], [3.124, 1.622, 0.964], [4.246, 3.499, 2.997], [10.291, 6.054, 6.873], [1.152, 6.389, 2.19], [7.588, 9.202, 1.21], [10.58, 10.944, 7.9], [8.947, 9.85, 3.317], [2.094, 10.839, 8.594], [4.012, 0.171, 3.48], [7.98, 11.032, 7.834], [8.797, 6.288, 4.608], [7.092, 7.996, 3.588], [5.128, 7.42, 10.749], [0.988, 1.613, 6.388], [9.973, 1.072, 9.974], [9.385, 11.22, 5.537], [0.334, 7.897, 8.868], [5.238, 9.454, 8.962], [4.428, 5.813, 5.936], [9.454, 9.793, 10.084], [6.339, 10.483, 3.11], [11.023, 9.282, 4.996], [7.779, 2.915, 8.855], [2.728, 10.686, 10.906], [4.243, 1.114, 9.958], [8.42, 7.178, 10.244], [0.542, 4.763, 0.269], [2.703, 6.176, 4.273], [7.15, 6.128, 0.834], [6.826, 5.104, 9.924], [1.407, 7.223, 11.187], [5.432, 3.728, 0.802], [6.462, 4.752, 7.342], [9.067, 0.791, 0.811], [4.238, 8.331, 5.022], [4.922, 11.099, 0.927], [1.882, 3.969, 7.24]], "Si": [[5.298, 0.187, 2.471], [1.599, 5.892, 0.74], [3.386, 7.113, 5.516], [9.514, 9.785, 4.836], [1.281, 6.795, 3.702], [10.439, 4.164, 0.669], [2.3, 2.544, 6.571], [3.834, 2.444, 9.092], [1.65, 7.251, 9.598], [5.722, 6.109, 6.928], [8.009, 5.723, 10.885], [3.755, 0.473, 0.054], [7.765, 7.472, 4.975], [6.62, 3.953, 8.775], [5.758, 3.262, 2.338], [10.12, 5.619, 5.344], [10.455, 10.942, 9.548], [9.225, 0.281, 7.094], [7.46, 9.373, 2.819], [1.412, 4.135, 8.817], [4.64, 7.987, 9.298]], "Zn": [[6.367, 10.358, 7.378], [0.586, 6.798, 7.11], [6.821, 7.94, 0.068], [1.056, 11.117, 6.941], [10.625, 2.376, 5.584], [3.792, 4.463, 4.571], [5.264, 5.561, 0.215], [9.977, 7.931, 9.612], [8.681, 4.179, 3.328], [9.635, 2.939, 8.713], [3.867, 10.2, 5.01], [3.08, 1.861, 3.373], [3.935, 10.78, 8.209], [8.612, 10.476, 0.316], [3.349, 3.466, 0.902]]}}, "structure_relaxed_by_dft": {"cubic_cell_side_angstrom": 11.354, "positions_angstrom": {"B": [[1.773, 10.699, 9.914], [0.338, 2.274, 3.134], [1.016, 9.327, 4.747], [9.814, 1.491, 11.34]], "O": [[2.556, 3.266, 9.69], [9.535, 1.857, 7.06], [1.431, 2.756, 2.718], [8.559, 8.721, 5.635], [3.116, 5.317, 0.63], [1.81, 10.22, 5.385], [0.468, 10.626, 10.282], [2.225, 7.385, 6.557], [3.026, 2.809, 5.162], [3.361, 1.852, 7.633], [10.725, 1.707, 3.708], [1.73, 5.723, 9.036], [5.116, 6.904, 8.166], [3.004, 8.053, 9.261], [5.105, 3.379, 9.02], [6.728, 7.017, 6.095], [11.288, 3.688, 9.005], [9.288, 4.773, 11.009], [4.822, 10.859, 6.538], [5.973, 1.636, 2.381], [1.479, 8.397, 3.847], [10.107, 4.448, 2.184], [6.865, 4.001, 3.181], [0.075, 6.219, 4.574], [9.871, 4.055, 5.023], [10.526, 2.592, 0.308], [3.116, 1.608, 0.972], [4.242, 3.51, 2.975], [10.267, 6.053, 6.873], [1.161, 6.38, 2.188], [7.577, 9.194, 1.206], [10.558, 10.93, 7.886], [8.946, 9.837, 3.312], [2.087, 10.817, 8.588], [3.997, 0.164, 3.473], [7.963, 11.045, 7.848], [8.795, 6.281, 4.59], [7.084, 7.992, 3.588], [5.116, 7.419, 10.739], [0.992, 1.608, 6.365], [9.955, 1.071, 9.969], [9.346, 11.215, 5.531], [0.327, 7.895, 8.853], [5.235, 9.45, 8.941], [4.423, 5.801, 5.938], [9.424, 9.778, 10.07], [6.34, 10.479, 3.114], [11.015, 9.293, 5.008], [7.777, 2.894, 8.862], [2.714, 10.66, 10.908], [4.23, 1.099, 9.954], [8.405, 7.169, 10.237], [0.547, 4.767, 0.258], [2.706, 6.173, 4.27], [7.127, 6.113, 0.837], [6.824, 5.094, 9.903], [1.408, 7.227, 11.174], [5.427, 3.717, 0.777], [6.456, 4.73, 7.332], [9.062, 0.797, 0.834], [4.252, 8.322, 5.019], [4.917, 11.072, 0.929], [1.889, 3.962, 7.235]], "Si": [[5.29, 0.183, 2.471], [1.604, 5.895, 0.733], [3.391, 7.107, 5.514], [9.502, 9.78, 4.836], [1.283, 6.789, 3.7], [10.437, 4.164, 0.667], [2.304, 2.538, 6.559], [3.831, 2.43, 9.087], [1.645, 7.254, 9.582], [5.72, 6.092, 6.926], [7.991, 5.711, 10.876], [3.745, 0.455, 0.06], [7.759, 7.461, 4.97], [6.615, 3.935, 8.768], [5.757, 3.262, 2.318], [10.108, 5.611, 5.341], [10.428, 10.927, 9.536], [9.204, 0.297, 7.088], [7.457, 9.366, 2.815], [1.419, 4.134, 8.812], [4.635, 7.983, 9.286]], "Zn": [[6.363, 10.324, 7.402], [0.577, 6.805, 7.101], [6.815, 7.931, 0.07], [1.044, 11.105, 6.943], [10.625, 2.365, 5.566], [3.79, 4.466, 4.555], [5.228, 5.565, 0.22], [9.953, 7.926, 9.593], [8.682, 4.17, 3.329], [9.629, 2.943, 8.716], [3.868, 10.191, 5.002], [3.08, 1.865, 3.366], [3.918, 10.779, 8.177], [8.589, 10.48, 0.311], [3.347, 3.456, 0.896]]}}, "run_times": ["melt and quench on the learned potential PET-MAD-S 1.6, 5 runs (100 to 103 atoms): 7,271 to 8,319 s each on 4 vCPUs (AMD EPYC).", "r²SCAN+rVV10 relaxation in VASP, 6 runs (98 to 103 atoms): 591 to 2,448 s each on 16 vCPUs (AMD EPYC).", "r²SCAN response to a field in VASP, 4 runs (98 to 103 atoms): 847 to 2,082 s each on 16 vCPUs (AMD EPYC, Intel Xeon).", "r²SCAN+rVV10 force constants in VASP, 4 runs (98 to 103 atoms): 903 to 1,149 s each on 16 vCPUs (AMD EPYC, Intel Xeon).", "r²SCAN+rVV10 elastic constants in VASP, 6 runs (98 to 103 atoms): 1,587 to 2,185 s each on 16 vCPUs (AMD EPYC, Intel Xeon).", "HSE06 levels in VASP, 4 runs (98 to 103 atoms): 134 to 297 s each on 16 vCPUs (AMD EPYC, Intel Xeon).", "r²SCAN optical spectrum in VASP, 4 runs (98 to 103 atoms): 550 to 1,026 s each on 16 vCPUs (AMD EPYC, Intel Xeon).", "melt and quench on the learned potential PET-MAD-S 1.6 (98 atoms): 2,385 s on 16 vCPUs (AMD EPYC).", "r²SCAN response to a field in VASP (again, by damped steps, as the Born charges had missed their sum rule) (98 atoms): 2,006 s on 16 vCPUs (AMD EPYC)."]}